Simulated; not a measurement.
{"formula": "V5Si3", "space_group": "I4/mcm", "property": "Raman spectrum", "method": {"name": "harmonic modes at Γ, from force constants by perturbation theory in r²SCAN", "program": "The DFT code, with our own scripts for the modes and their symmetries", "known_error": "In our tests on 8 metals, half of 23 measured Raman lines were met within 2.1%, but three were 13 to 15% off."}, "notes": ["Only a few kinds of bond are examined in naming a mode's motion, so it may also stretch others.", "The lines' areas aren't calculated.", "The k-points can move a metal's low modes far: in our tests a denser mesh raised one by half in one metal, and made a large imaginary one real in another."], "caution": "Some of these results are doubtful; see the notes after them.", "structure": {"cell": {"a": 9.351, "c": 4.697}, "sites": [["V", "4b", 0, 0.5, 0.25], ["V", "16k", 0.0745, 0.2246, 0], ["Si", "4a", 0, 0, 0.25], ["Si", "8h", 0.1659, 0.6659, 0]], "relaxed_in": "r²SCAN", "starting_structure": "a measured one from the Crystallography Open Database"}, "values": {"lines_allowed_by_symmetry": 15, "strongest_line_cm-1": null, "strongest_line_percent_of_area": null, "strongest_line_efficiency_1e-9_per_cm_per_sr": null, "total_efficiency_1e-9_per_cm_per_sr": null, "lines": [{"frequency_cm-1": 126, "symmetry": "Eg", "kinetic_energy_and_motion": "V 63%, Si 37%"}, {"frequency_cm-1": 166, "symmetry": "B1g", "kinetic_energy_and_motion": "V 76%, Si 24%"}, {"frequency_cm-1": 198, "symmetry": "Eg", "kinetic_energy_and_motion": "V 98%"}, {"frequency_cm-1": 230, "symmetry": "A1g", "kinetic_energy_and_motion": "V 78%, Si 22%"}, {"frequency_cm-1": 240, "symmetry": "B2g", "kinetic_energy_and_motion": "V 87%"}, {"frequency_cm-1": 250, "symmetry": "Eg", "kinetic_energy_and_motion": "V 69%, Si 31%"}, {"frequency_cm-1": 258, "symmetry": "A1g", "kinetic_energy_and_motion": "V 99%"}, {"frequency_cm-1": 260, "symmetry": "B2g", "kinetic_energy_and_motion": "V 100%"}, {"frequency_cm-1": 263, "symmetry": "B1g", "kinetic_energy_and_motion": "V 96%"}, {"frequency_cm-1": 311, "symmetry": "B2g", "kinetic_energy_and_motion": "V 79%, Si 21%"}, {"frequency_cm-1": 320, "symmetry": "Eg", "kinetic_energy_and_motion": "V 56%, Si 44%; stretches V–Si"}, {"frequency_cm-1": 386, "symmetry": "Eg", "kinetic_energy_and_motion": "Si 86%; stretches V–Si"}, {"frequency_cm-1": 432, "symmetry": "B2g", "kinetic_energy_and_motion": "Si 66%, V 34%; stretches V–Si"}, {"frequency_cm-1": 437, "symmetry": "B1g", "kinetic_energy_and_motion": "Si 72%, V 28%; stretches V–Si"}, {"frequency_cm-1": 439, "symmetry": "A1g", "kinetic_energy_and_motion": "Si 77%, V 23%; stretches V–Si"}], "optical_modes_by_where_symmetry_allows_them": {"Raman": "3A1g + 3B1g + 4B2g + 5Eg", "infrared": "3A2u + 7Eu", "neither Raman nor infrared": "A1u + 4A2g + 2B1u + B2u"}}, "ground_state": {"method": "r²SCAN", "program": "dft", "energy_above_hull_meV_per_atom": 0, "magnetic_order": "none"}, "notes_on_the_results": {"notes": ["In r²SCAN the crystal has no gap, so any laser would be in resonance.", "A separate calculation of its harmonic spectrum, by frozen waves, found no imaginary mode at its own wavevectors."]}, "run_times": {"this_property": ["r²SCAN DFPT Γ-point phonons with their ground state (16 atoms, 648 k-points): 38 min on 16 vCPUs (AMD EPYC)."]}}